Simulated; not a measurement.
{"formula": "Ge3SCl4", "space_group": "Cc", "property": "electric field gradients and quadrupole couplings", "method": {"name": "r²SCAN+rVV10", "program": "dft", "known_error": "In our tests on 74 crystals, 83 quadrupole couplings of various elements lay typically 10% from the measured ones, and within 25% four times in five, though small ones can be far off."}, "notes": ["The gradients are for atoms at rest. Vzz is the tensor's principal value of largest size. A coupling is the size of eQVzz/h, for the isotope's tabulated quadrupole moment Q (Stone, IAEA, INDC(NDS)-0833, 2021). A site's number counts its element's sites in the structure's order.", "The remaining notes are on the crystal's structure and ground state.", "The gap of a halide in r²SCAN+rVV10 is typically 25 to 35% too narrow, by our tests."], "caution": "Some of these results are doubtful; see the notes after them.", "structure": {"cell": {"a": 15.136, "b": 6.556, "c": 10.279, "beta": 124.18}, "sites": [["Ge", "4a", 0, 0.0614, 0], ["Ge", "4a", 0.0975, 0.4797, 0.6552], ["Ge", "4a", 0.2854, 0.0767, 0.9293], ["S", "4a", 0.4527, 0.2536, 0.0763], ["Cl", "4a", 0.0089, 0.2372, 0.2208], ["Cl", "4a", 0.1872, 0.3916, 0.9255], ["Cl", "4a", 0.232, 0.1768, 0.6756], ["Cl", "4a", 0.3349, 0.3028, 0.3206]], "relaxed_in": "r²SCAN+rVV10", "starting_structure": "a calculated one from the Alexandria database"}, "values": {"sites": {"Ge1": {"Vzz_1e21_V_per_m2": 11.0, "asymmetry": 0.87, "isotope": "73Ge", "quadrupole_coupling_size_MHz": 52.2, "highest_NQR_line_MHz": 8.14}, "Ge2": {"Vzz_1e21_V_per_m2": -11.7, "asymmetry": 0.74, "isotope": "73Ge", "quadrupole_coupling_size_MHz": 55.4, "highest_NQR_line_MHz": 8.81}, "Ge3": {"Vzz_1e21_V_per_m2": 11.0, "asymmetry": 0.97, "isotope": "73Ge", "quadrupole_coupling_size_MHz": 52.2, "highest_NQR_line_MHz": 8.01}, "S": {"Vzz_1e21_V_per_m2": -11.0, "asymmetry": 0.33, "isotope": "33S", "quadrupole_coupling_size_MHz": 18.5, "highest_NQR_line_MHz": 9.41}, "Cl1": {"Vzz_1e21_V_per_m2": -10.4, "asymmetry": 0.4, "Vzz_axis": "at 89° to its shortest bond (to Ge)", "isotope": "35Cl", "quadrupole_coupling_size_MHz": 20.5, "highest_NQR_line_MHz": 10.5}, "Cl2": {"Vzz_1e21_V_per_m2": -13.0, "asymmetry": 0.65, "Vzz_axis": "at 90° to its shortest bond (to Ge)", "isotope": "35Cl", "quadrupole_coupling_size_MHz": 25.7, "highest_NQR_line_MHz": 13.7}, "Cl3": {"Vzz_1e21_V_per_m2": 11.4, "asymmetry": 0.79, "Vzz_axis": "towards a neighbouring Ge", "isotope": "35Cl", "quadrupole_coupling_size_MHz": 22.6, "highest_NQR_line_MHz": 12.4}, "Cl4": {"Vzz_1e21_V_per_m2": 14.2, "asymmetry": 0.4, "Vzz_axis": "towards a neighbouring Ge", "isotope": "35Cl", "quadrupole_coupling_size_MHz": 28.1, "highest_NQR_line_MHz": 14.4}}}, "ground_state": {"method": "r²SCAN+rVV10", "program": "dft", "energy_above_hull_meV_per_atom": 83, "magnetic_order": "none"}, "notes_on_the_results": {"notes": ["By Löwdin's projections, Cl2's p orbital along the axis of Vzz holds 1.93 electrons, and the two across it 1.68 each on average; Cl3's p orbital along the axis of Vzz holds 1.63 electrons, and the two across it 1.85 each on average; Cl4's p orbital along the axis of Vzz holds 1.60 electrons, and the two across it 1.88 each on average. These counts move charge from anions to cations, so they compare only between sites with like neighbours, and to about 0.03 electron. In our tests such counts followed large changes of a gradient, but not always those of about 10%.", "Where the asymmetry is near 1, Vzz's sign and axis say little."]}, "run_times": {"this_property": ["r²SCAN+rVV10 single point with electric field gradients (16 atoms, 96 k-points): 25 s on 16 vCPUs (Intel Xeon).", "r²SCAN+rVV10 single point (16 atoms, 96 k-points): 38 s on 16 vCPUs (Intel Xeon).", "Together these used 17 vCPU-minutes."]}}